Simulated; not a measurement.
{"formula": "TaCoAl", "space_group": "P-62m", "property": "orbital make-up of the electronic states", "method": {"name": "r²SCAN, with Löwdin's projections of the states", "program": "our DFT code", "known_error": "In our tests on 61 crystals, our DFT code and VASP agreed within 0.05 eV on a centre and 1 point on a share nine times in ten, but another choice of orbitals often changes a share by 10 to 60% of itself, and typically moves a centre by 0.1 eV, or by 0.3 for an early metal's d and 0.7 for a metal's p."}, "notes": ["Our DFT code projects the states on free atoms' orbitals, made orthogonal by Löwdin's method, and our own script averages over energy, so counts and shares are approximate.", "A shell's centre is the mean energy of the middle 80% of its filled states, over all its element's atoms, and its marks are the means around their 10% and 90% points. Its count includes its share of the bonds, so a formally empty shell has one too.", "Energies are from the Fermi level, and states are counted down to −12 eV, or −17 for Ta 5d and Al 3p. A shell may have gaps between its marks, so its centre is a mean and needn't be a level. Weight in a distant band can pull a mark far out, and the centre too.", "Densities of states are of both spins, and are converged to about 5%, except beside narrow peaks and in dips. Those at the Fermi level are averaged over about 0.1 eV, so beside a steep edge they take in its tail.", "The rest of the states lies in shells that aren't named, such as most elements' outer s, or in no orbital, as between the atoms. Most metals' empty p shells aren't projected on, so their neighbours' counts and shares take in part of that weight.", "These states are calculated without spin–orbit coupling, which would split Ta 5d.", "The remaining notes are on the crystal's structure and ground state.", "r²SCAN puts the magnetic metals Cr, Fe and Co too low in energy beside many of their compounds, so one that has been made can seem unstable, most of all where that element is among its competing phases.", "r²SCAN can give a metal moments that are too large, or that the real one lacks, and can choose the wrong order."], "values": {"filled_shells": {"Ta 5d": {"electrons_per_atom": 4.1, "centre_eV": -2.88, "lower_mark_eV": -5.6, "upper_mark_eV": -0.8}, "Co 3d": {"electrons_per_atom": 7.9, "centre_eV": -2.45, "lower_mark_eV": -4.1, "upper_mark_eV": -1.1}, "Al 3p": {"electrons_per_atom": 2.4, "centre_eV": -3.75, "lower_mark_eV": -7.2, "upper_mark_eV": -1.1}}, "states_at_the_fermi_level_per_eV_per_atom": 0.13, "mean_states_per_eV_per_atom_in_ranges_from_the_fermi_level": {"−1.5 to 0 eV": 0.66, "−0.3 to 0 eV": 0.17, "0 to 0.3 eV": 0.42, "0 to 1.5 eV": 0.76}, "shares_at_the_fermi_level_percent": {"Ta 5d": 53, "Co 3d": 32, "Al 3p": 6, "the rest": 8}, "states_at_the_fermi_level_per_eV_per_atom_of_its_element": {"Ta 5d": 0.2, "Co 3d": 0.12, "Al 3p": 0.025}}, "structure": {"cell": {"a": 6.939, "c": 3.054}, "sites": [["Ta", "3f", 0.3908, 0, 0], ["Co", "1a", 0, 0, 0], ["Co", "2d", "1/3", "2/3", 0.5], ["Al", "3g", 0.7321, 0, 0.5]], "relaxed_in": "r²SCAN", "starting_structure": "a calculated one from the Alexandria database"}, "ground_state": {"method": "r²SCAN", "program": "our DFT code", "energy_above_hull_meV_per_atom": 109, "magnetic_order": "ferromagnetic"}, "notes_on_the_results": {"notes": ["Within 1.5 eV of the Fermi level the density of states, per eV and atom and averaged over about 0.1 eV, is highest (1.30) at the lower end of that range. Within 1.5 eV of the Fermi level it is lowest (0.10) at −0.05 eV."]}, "run_times": {"this_property": ["Our DFT code, r²SCAN single point with density of states (9 atoms, 432 k-points, 2,541-point k-mesh for the density of states, spin-polarised): 47 s on 16 vCPUs (AMD EPYC)."]}}